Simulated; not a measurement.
{"formula": "MnB4", "space_group": "Pnnm", "property": "surface energy and work function", "of": {"face": "(1 0 1)", "termination": "B, with B at 0.17 Å and Mn at 0.58 Å beneath it as cut"}, "method": {"name": "r²SCAN on a slab", "program": "dft", "known_error": "In our r²SCAN tests on four faces of Fe and Ni, work functions were 0.25 to 1.0 eV too low, and Fe's mean surface energy matched measurement; other magnets' are untested."}, "notes": ["The surface stress is rough: in our test on one face of a metal, it went from 0.8 to 1.9 N/m with the mesh and the thickness.", "The moments are sizes, for each element's outermost atoms, however deep those lie. Each is within a sphere whose radius is about 0.4 of its atom's shortest bond, so a change in that bond at the face changes the value by that alone.", "The cut breaks 27.5 Mn–B (2.15 to 2.23 Å) and 13.7 B–B (1.83 Å) bonds per nm², for the two new faces together.", "The slab is bare and stoichiometric. A learned potential (PET-OMat) chose its cut and starting positions, from which r²SCAN relaxed it. A reconstruction may have been missed, and no other thickness was tried.", "The remaining notes are on the crystal's structure and ground state.", "r²SCAN can give a metal moments that are too large, or that the real one lacks, and can choose the wrong order."], "caution": "Some of these results are doubtful; see the notes after them.", "values": {"surface_energy_J_per_m2": 2.06, "work_function_eV": 4.92, "tensile_surface_stress_averaged_over_directions_N_per_m": 1.1, "outer_atoms_move_out_from_slab_middle_A": {"B": -0.09}, "moment_within_spheres_of_topmost_atoms_μB": {"Mn": 0.54}, "their_moment_within_spheres_in_the_crystal_μB": {"Mn": 0.74}}, "structure": {"cell": {"a": 4.594, "b": 5.336, "c": 2.938}, "sites": [["Mn", "2a", 0, 0, 0], ["B", "4g", 0.1665, 0.3691, 0], ["B", "4g", 0.2345, 0.6835, 0]], "relaxed_in": "r²SCAN", "starting_structure": "a calculated one from the Materials Project", "slab": {"atoms": 50, "thickness_A": 12.4, "surface_cell": {"a": 5.34, "b": 5.45, "gamma": 90.0}}}, "ground_state": {"method": "r²SCAN", "program": "dft", "energy_above_hull_meV_per_atom": 0, "magnetic_order": "antiferromagnetic"}, "notes_on_the_results": {"notes": ["The slab was started in the crystal's magnetic order, and no other was tried, but the spins of some Mn atoms near a face turned over."]}, "run_times": {"this_property": ["The learned potential PET-OMat, first guess at the structure, which DFT may not use (10 atoms): 7 s on 4 vCPUs (Intel Xeon).", "The learned potential PET-OMat, screening and relaxations of candidate slabs, 3 runs (at most 96 atoms): from 47 s (1 face) to 2.0 min (13 faces) on 16 vCPUs (Intel Xeon), summing to 3.6 min.", "r²SCAN relaxation in a fixed cell, with its SCF unconverged, 2 runs (spin-polarised, cell with vacuum): 5.3 min (60 atoms, 52 k-points) and 14 min (50 atoms, 49 k-points, 2 steps) on 16 vCPUs (AMD EPYC).", "r²SCAN relaxation in a fixed cell, 2 runs (spin-polarised, cell with vacuum, 8 steps): 21 min (60 atoms, 52 k-points) and 51 min (50 atoms, 49 k-points) on 32 vCPUs.", "r²SCAN relaxation in a fixed cell, 2 runs (spin-polarised, cell with vacuum): 9.3 min (30 atoms, 91 k-points, 11 steps) and 10 min (40 atoms, 49 k-points, 12 steps) on 16 vCPUs.", "r²SCAN single point, 8 runs (spin-polarised): from 45 s (10 atoms, 3,135 k-points) to 5.7 min (50 atoms, 110 k-points, cell with vacuum) on 16 vCPUs (AMD EPYC), summing to 19 min.", "Together these used 55 vCPU-hours.", "These runs were for 4 cuts of its faces together."]}}